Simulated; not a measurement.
{"subject": "Diffusion of one Si adatom on bare Si(100), with buckled dimers (p(2×2))", "series": ["Adatoms on bare Si(100), with buckled dimers (p(2×2)), in which the adatom changes", "Si adatoms on bare faces of compounds and semiconductors, in which the substrate changes"], "substrate": "The cell has H₁₆Si₅₆ and one adatom, in 10.87 × 10.87 Å at 90°, and is 24.7 Å high. The slab was cut from the bulk crystal, with 7 atomic layers and an H-capped back. The lowest 2 layers and their H are held. Its lattice constants are r²SCAN+rVV10's. The p(2×2) buckling stands in for the real face's closely related c(4×2). The clean slab was relaxed in each semilocal method, also from one random shake, which found nothing lower by over 0.02 eV.", "method": {"r²SCAN+rVV10": "Plane-wave PAW in the DFT code, with a cutoff of 510 eV (the middle of a smooth one), 2 × 2 k-points shifted off Γ, Gaussian smearing of 0.01 eV extrapolated to zero, and a dipole correction. Spin is collinear, with a free moment. Each site and saddle is converged to 0.03 eV/Å on DFT's own forces, and each saddle's DFT curvature along its path is negative or nearly zero, unless a doubt says otherwise. Forces had an SCF tolerance of 1e-6 eV an atom, which is looser than the default. Each energy had the default, and the program's search for lower electronic states.", "rev-vdW-DF2": "Converged in the same way in the same cell, with a cutoff of 510 eV. r²SCAN+rVV10's points didn't give its barriers, so it had a search of its own, from those paths.", "PBEsol": "Converged in the same way in the same cell, with a cutoff of 510 eV. Its points began at r²SCAN+rVV10's, and it had no search of its own for other sites or paths.", "HSE06+D3(BJ)": "Single points on r²SCAN+rVV10's structures, at 510 eV, with the search for lower electronic states. D3 has its published weights, under which its coefficients can jump along a path, so the barriers are HSE06's without it. Only each route's highest saddle was repeated.", "search": "The learned potential PET-MAD-S v1.6.0, corrected to this case's 415 r²SCAN+rVV10 points, proposed the structures. From 17 unlike places it found 22 sites and traced 162 paths between sites. Exchange with the surface's atoms isn't covered. Every energy here is DFT's, but which sites a saddle joins, and the stability of each point in other directions, rest on that corrected potential. One more round let routes stop at minima beneath the surface that lie above the lowest site, and gave no clearly lower route on the corrected potential.", "left_out": "The energies have no zero-point or thermal part, and no spin–orbit coupling. The cell is neutral, and the surface has no defects but those named."}, "known_errors": ["Against 87 measured barriers on flat faces, mostly of metals, r²SCAN+rVV10's median error is 26% (0.08 eV), more often too high than too low, which misses our mark of 20%. Between cases that share an adatom or a substrate and differ by over 0.1 eV, it has the right order in 169 of 186 pairs, with a mean error of 47% of the mean difference. The measurements have errors too, and those of different laboratories sometimes differ severalfold. Only 9 of them aren't on metals (Ge(001), Si(001), TiO2(110), graphene), and there the median error is 31% (0.09 eV), or 26% in PBEsol.", "Against 26 measured adsorption energies of metal atoms, nearly all on metals, r²SCAN+rVV10's median error is 26% (0.53 eV; always guessing the measured median gives 15%), and it binds too strongly in 21. That misses our mark of 10%.", "A harder search from other starts, begun on another potential, was made for 19 random cases of this sort (4 slower ones, on the less symmetric faces above all, had not ended, and may do worse). It changed 1 of 18 barriers by over 0.03 eV (+0.12 eV), and 3 more had a value in only one of the searches. Rearranged structures are only met by chance, and it met one over 0.1 eV below the usual search's lowest in 4 of those cases. In one its lowest site was 0.1 eV (3%) lower.", "Thicker or wider slabs of this sort weren't tried with an adatom."], "meanings": "An adsorption energy is from the clean slab and the free atom, and is negative where the atom binds. A barrier for hopping is the highest saddle on the lowest route that was found from the adatom's lowest site to a copy of it, less that site's energy. A structure counts as rearranged, and not as a site, if an atom of the slab has left its place, or if the adatom lies over 2 Å below where it would touch the slab from above (by covalent radii).", "doubts": ["Some of these results are doubtful; see the notes after them."], "energies_eV": {"barrier for hopping, in the easiest direction": {"r²SCAN+rVV10": 0.754, "rev-vdW-DF2": 0.553, "PBEsol": 0.477, "HSE06": 0.766}, "barrier for hopping, in any other direction": {"r²SCAN+rVV10": 1.232, "rev-vdW-DF2": 1.094, "PBEsol": 1.143, "HSE06": 1.288}, "adsorption energy": {"r²SCAN+rVV10": -4.242, "rev-vdW-DF2": -3.986, "PBEsol": -4.336, "HSE06+D3(BJ)": -4.188}}, "agreement_between_methods": ["The barrier for hopping spans 0.289 eV among these 4 methods, or 45% of their mean size.", "The adsorption energy spans 0.350 eV among these 4 methods, or 8% of their mean size.", "They agree on the sign of each energy that more than one of them gives."], "rates_per_second": {"about": "At 25, 100, 250 and 400 °C, for crossing one copy of that saddle from the site that its barrier counts from, by transition-state theory with no tunnelling or recrossing. Every method takes r²SCAN+rVV10's prefactors, which treat the adatom alone, on a held slab, as a quantum harmonic oscillator. The prefactors haven't been checked against measurements, and an error of 0.1 eV in a barrier changes a rate 49-fold at 25 °C and 5.6-fold at 400 °C.", "hopping, in the easiest direction": {"prefactor": "7.0e12, 6.9e12, 6.8e12, 6.7e12 (from vibrations of 5.6, 8.0 and 9.4 THz at the site, and 7.5 and 8.5 THz across the saddle)", "r²SCAN+rVV10": "1.3e0, 4.5e2, 3.7e5, 1.5e7", "rev-vdW-DF2": "3.2e3, 2.3e5, 3.2e7, 4.9e8", "PBEsol": "6.1e4, 2.5e6, 1.7e8, 1.8e9", "HSE06": "7.9e-1, 3.1e2, 2.8e5, 1.2e7", "fastest_over_slowest": "7.7e4, 8.0e3, 6.1e2, 1.5e2"}, "hopping, in any other direction": {"prefactor": "2.4e13, 2.2e13, 2.1e13, 2.1e13 (from vibrations of 5.6, 8.0 and 9.4 THz at the site, and 3.8 and 5.5 THz across the saddle)", "r²SCAN+rVV10": "3.5e-8, 5.1e-4, 2.9e1, 1.3e4", "rev-vdW-DF2": "7.6e-6, 3.8e-2, 6.2e2, 1.4e5", "PBEsol": "1.1e-6, 8.2e-3, 2.1e2, 5.8e4", "HSE06": "4.0e-9, 9.0e-5, 8.4e0, 4.8e3", "fastest_over_slowest": "1.9e3, 4.2e2, 74, 28"}}, "routes_in_r²SCAN+rVV10": {"barrier for hopping, in the easiest direction": "The route runs along the dimer rows. On the corrected potential the route has 19 moves, of 0.0, 2.1, 0.4, 0.2, 2.1, 0.2, 0.2, 0.5, 0.6, 0.2, 0.2, 2.1, 0.2, 0.2, 0.5, 0.6, 0.4, 2.1 and 0.0 Å, and advances by (5.4, 5.4) Å. A move of under 0.3 Å is the surface's own rearrangement, such as a dimer's flip.", "barrier for hopping, in any other direction": "The route runs across the dimer rows. On the corrected potential the route has 8 moves, of 0.0, 2.1, 0.4, 0.5, 2.0, 0.0, 2.8 and 0.1 Å, and advances by (-5.4, 5.4) Å. A move of under 0.3 Å is the surface's own rearrangement, such as a dimer's flip."}, "sites_and_saddles_in_r²SCAN+rVV10": {"lowest site": {"nearest_neighbours_A": "1 Si at 2.36, 1 Si at 2.37, 1 Si at 2.42", "height_over_the_clean_slab's_outermost_atom_A": 0.65, "most_displaced_atom_of_the_slab": "Si, by 0.54 Å", "adatom's_Bader_charge_e": 0.28, "adatom's_Hirshfeld_moment_muB": 0.0, "highest_filled_and_lowest_empty_level_at_the_sampled_k_points_from_the_vacuum_eV": {"r²SCAN+rVV10": [-5.1, -4.55], "HSE06+D3(BJ)": [-5.23, -4.37]}, "atoms_around_the_adatom_A": "Si 0.00 0.00 0.00; Si -0.28 -2.17 -0.89; Si 2.16 0.38 -0.90; Si 0.39 -0.35 -2.36; Si -1.05 1.07 -3.51; Si -2.35 2.50 -2.12"}, "saddle of the hop in the easiest direction": {"energy_over_the_lowest_site_eV": 0.754, "nearest_neighbours_A": "1 Si at 2.32, 1 Si at 2.36, 1 Si at 2.67", "height_over_the_clean_slab's_outermost_atom_A": 0.92, "most_displaced_atom_of_the_slab": "Si, by 0.49 Å", "adatom's_Bader_charge_e": 0.11, "adatom's_Hirshfeld_moment_muB": 0.28, "highest_filled_and_lowest_empty_level_at_the_sampled_k_points_from_the_vacuum_eV": {"r²SCAN+rVV10": [-4.92, -4.59], "HSE06+D3(BJ)": [-4.99, -4.43]}, "adatom's_rough_share_of_the_motion_along_the_path": 0.75, "atoms_around_the_adatom_A": "Si 0.00 0.00 0.00; Si 1.27 1.30 -1.44; Si -1.37 -1.44 -1.27; Si -0.58 0.40 -2.57; Si 2.80 -0.51 -0.85; Si 0.24 -3.17 -1.35; Si 2.03 -2.14 -2.41; Si 0.74 -0.96 -3.96"}, "saddle of the hop in another direction": {"energy_over_the_lowest_site_eV": 1.232, "nearest_neighbours_A": "2 Si at 2.56, 2 Si at 2.93", "height_over_the_clean_slab's_outermost_atom_A": 0.42, "most_displaced_atom_of_the_slab": "Si, by 0.85 Å", "adatom's_Bader_charge_e": 0.28, "adatom's_Hirshfeld_moment_muB": 0.0, "cell's_moment_muB": 2.0, "highest_filled_and_lowest_empty_level_at_the_sampled_k_points_from_the_vacuum_eV": {"r²SCAN+rVV10": [-5.03, -4.45], "HSE06+D3(BJ)": [-5.15, -4.3]}, "adatom's_rough_share_of_the_motion_along_the_path": 0.71, "atoms_around_the_adatom_A": "Si 0.00 0.00 0.00; Si 2.34 -0.86 -0.60; Si -0.86 2.34 -0.61; Si -2.04 0.76 -1.96; Si 0.76 -2.04 -1.96; Si -0.64 -0.64 -3.24; Si -3.68 -0.16 -0.50; Si -0.16 -3.69 -0.51; Si 3.50 0.69 -1.93; Si 0.69 3.50 -1.94"}, "other site 1": {"energy_over_the_lowest_site_eV": 0.708, "nearest_neighbours_A": "1 Si at 2.19, 1 Si at 2.57, 1 Si at 2.58", "height_over_the_clean_slab's_outermost_atom_A": -0.01, "most_displaced_atom_of_the_slab": "Si, by 1.12 Å, with its neighbours 1 Si at 2.31, 2 Si at 2.40 Å", "adatom's_Bader_charge_e": 0.45, "adatom's_Hirshfeld_moment_muB": 0.0, "highest_filled_and_lowest_empty_level_at_the_sampled_k_points_from_the_vacuum_eV": {"r²SCAN+rVV10": [-5.33, -4.75]}, "atoms_around_the_adatom_A": "Si 0.00 0.00 0.00; Si 1.55 -1.54 -0.14; Si -0.70 -2.02 -1.44; Si 2.02 0.70 -1.44; Si 0.60 2.13 -2.72; Si -2.13 -0.59 -2.73; Si -2.57 2.57 0.01; Si -3.48 0.91 -1.44; Si -0.91 3.48 -1.44; Si -1.64 -3.72 -0.06; Si 3.73 1.64 -0.06"}}, "in_the_other_searches": {"rev-vdW-DF2": {"lowest site": {"nearest_neighbours_A": "1 Si at 2.38, 1 Si at 2.41, 1 Si at 2.44", "size_of_the_adatom's_moment_muB": 0.0}, "saddle of the easiest hop": {"nearest_neighbours_A": "1 Si at 2.34, 1 Si at 2.43, 1 Si at 2.68", "size_of_the_adatom's_moment_muB": 0.0}}}, "clean_surface": {"band_edges_on_a_Γ_centred_2x2_mesh_from_the_vacuum_eV": {"r²SCAN+rVV10": [-5.36, -4.98], "HSE06+D3(BJ)": [-5.52, -4.79]}, "the_same_at_the_k_points_of_the_adatom's_runs,_which_can_miss_the_edges": {"r²SCAN+rVV10": [-5.35, -4.9], "HSE06+D3(BJ)": [-5.51, -4.7]}}, "free_atom": {"moment_muB": {"r²SCAN+rVV10": 2.0, "rev-vdW-DF2": 2.0, "PBEsol": 2.0, "HSE06+D3(BJ)": 2.0}}, "notes_on_the_results": {"doubts": ["The search in rev-vdW-DF2 stopped at its limit of paths or time, with rival routes untraced, so a barrier may be too high, and the direction that is called the easiest is only the easiest that was found.", "r²SCAN+rVV10 converged on a lower saddle than the one given, which the search's last paths don't include, so it may have missed a lower route.", "On the corrected potential, an endless route that avoids the lowest site has its top above that site by only 0.57 eV in r²SCAN+rVV10. So diffusion over long distances may need less than the barrier here, which includes leaving that site.", "At the saddle of the hop in another direction an atom far from the adatom has moved by 0.8 Å, so its energy probably depends on the cell's size.", "For the saddle of the hop in the easiest direction, the program warned in PBEsol of cancelled moments.", "For the lowest site, saddle of the hop in the easiest direction, saddle of the hop in another direction and clean slab, the program warned in HSE06+D3(BJ) that D3's coefficients switch near this geometry, which affects the adsorption energy.", "In r²SCAN+rVV10 and HSE06+D3(BJ) the spin differs between a site and its saddle. The barrier assumes that it changes freely, and a crossing of the two states elsewhere on the path could lie higher."]}, "run_times": ["r²SCAN+rVV10 relaxation of a clean slab (72 atoms): 61 s on 16 vCPUs (AMD EPYC).", "search for sites and paths on the learned potential PET-MAD-S v1.6.0 (73 atoms): 534 s on 8 vCPUs (AMD EPYC).", "r²SCAN+rVV10 single points that steer the search in the DFT code, 69 runs (73 atoms): 32 to 250 s each on 16 vCPUs (AMD EPYC, Intel Xeon).", "search for sites and paths on the learned potential PET-MAD-S v1.6.0, corrected to the DFT points so far, 12 runs (73 atoms): 1,116 to 3,247 s each on 8 vCPUs (AMD EPYC, Intel Xeon).", "r²SCAN+rVV10 points that settle a minimum, and its search for lower states, in the DFT code, 4 runs (73 atoms): 212 to 354 s each on 16 vCPUs (AMD EPYC).", "r²SCAN+rVV10 points that settle a saddle, and its search for lower states, in the DFT code, 27 runs (73 atoms): 184 to 3,937 s each on 16 vCPUs (AMD EPYC, Intel Xeon).", "search for sites and paths on the learned potential PET-MAD-S v1.6.0, corrected to the DFT points so far, 35 runs (73 atoms): 2,083 to 6,806 s each on 16 vCPUs (AMD EPYC, Intel Xeon).", "r²SCAN+rVV10 single point of a clean slab, with the search for lower states, in the DFT code (72 atoms): 67 s on 16 vCPUs (AMD EPYC).", "r²SCAN+rVV10 states of a free atom in the DFT code (1 atoms): 153 s on 8 vCPUs (AMD EPYC).", "r²SCAN+rVV10 single point of a clean slab, for its band edges, in the DFT code (72 atoms): 7 s on one H100.", "r²SCAN+rVV10 single points for the adatom's vibrations in the DFT code, 3 runs (73 atoms): 148 to 248 s each on 16 vCPUs (AMD EPYC, Intel Xeon).", "rev-vdW-DF2 relaxation of a clean slab, 2 runs (72 atoms): 26 to 85 s each on 16 vCPUs (AMD EPYC).", "rev-vdW-DF2 single point of a clean slab, with the search for lower states, in the DFT code (72 atoms): 47 s on 16 vCPUs (AMD EPYC).", "rev-vdW-DF2 states of a free atom in the DFT code (1 atoms): 146 s on 8 vCPUs (AMD EPYC).", "rev-vdW-DF2 points that settle a minimum, and its search for lower states, in the DFT code, 4 runs (73 atoms): 192 to 357 s each on 16 vCPUs (AMD EPYC, AMD EPYC 9755, Intel Xeon).", "rev-vdW-DF2 points that settle a saddle, and its search for lower states, in the DFT code, 31 runs (73 atoms): 139 to 1,525 s each on 16 vCPUs (AMD EPYC, AMD EPYC 9755, AMD EPYC 9R45, Intel Xeon, Intel Xeon 6975P-C).", "rev-vdW-DF2 single points that steer the search in the DFT code, 66 runs (73 atoms): 35 to 324 s each on 16 vCPUs (AMD EPYC, AMD EPYC 9755, AMD EPYC 9R45, Intel Xeon, Intel Xeon 6975P-C).", "PBEsol relaxation of a clean slab, 2 runs (72 atoms): 13 to 61 s each on 16 vCPUs (AMD EPYC).", "PBEsol single point of a clean slab, with the search for lower states, in the DFT code (72 atoms): 36 s on 16 vCPUs (AMD EPYC).", "PBEsol states of a free atom in the DFT code (1 atoms): 57 s on 8 vCPUs (AMD EPYC).", "PBEsol points that settle a minimum, and its search for lower states, in the DFT code, 2 runs (73 atoms): 220 to 243 s each on 16 vCPUs (AMD EPYC).", "PBEsol points that settle a saddle, and its search for lower states, in the DFT code, 2 runs (73 atoms): 193 to 413 s each on 16 vCPUs (AMD EPYC, Intel Xeon).", "HSE06+D3(BJ) single point of a clean slab, with the search for lower states, in the DFT code (72 atoms): 26 s on one H100.", "HSE06+D3(BJ) states of a free atom in the DFT code (1 atoms): 137 s on 8 vCPUs (AMD EPYC).", "HSE06+D3(BJ) single point of a clean slab, for its band edges, in the DFT code (72 atoms): 10 s on one H100.", "HSE06+D3(BJ) single points, with the search for lower states, in the DFT code (73 atoms): 49 s on one H200.", "r²SCAN+rVV10 single points that steer the search in the DFT code, 3 runs (73 atoms): 11 to 15 s each on one H100.", "r²SCAN+rVV10 points that settle a saddle, and its search for lower states, in the DFT code, 6 runs (73 atoms): 44 to 112 s each on one H100.", "r²SCAN+rVV10 single points for the adatom's vibrations in the DFT code, 2 runs (73 atoms): 17 to 27 s each on one H100.", "rev-vdW-DF2 points that settle a saddle, and its search for lower states, in the DFT code, 21 runs (73 atoms): 30 to 139 s each on one H100.", "rev-vdW-DF2 single points that steer the search in the DFT code, 44 runs (73 atoms): 10 to 26 s each on one H100.", "rev-vdW-DF2 points that settle a minimum, and its search for lower states, in the DFT code (73 atoms): 45 s on one H100.", "PBEsol points that settle a saddle, and its search for lower states, in the DFT code, 2 runs (73 atoms): 31 to 47 s each on one H100.", "HSE06+D3(BJ) single points, with the search for lower states, in the DFT code (73 atoms): 63 s on one H100."]}